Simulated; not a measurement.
{"formula": "Na3Pd3IrO8", "space_group": "C2/m", "property": "Mössbauer parameters", "of": {"nucleus": "193Ir"}, "method": {"name": "r²SCAN", "program": "dft", "known_error": "These runs use the DFT code's usual PAW data, as the ground state did."}, "notes": ["The hyperfine field rests on the calculated magnetic order, leaves out its orbital and dipolar parts, which can be as large, and isn't given as a value. It has hardly been tested at this nucleus, and may be several times off.", "Spin–orbit coupling is left out, which can move the gradients at and beside Ir. In our tests it moved some heavy elements' by next to nothing, and Bi's in Bi₂Se₃ by over half.", "The gradients are those of the magnetic state, whose order, uneven filling of the orbitals or slight distortion can give a site a gradient or an asymmetry that the structure's symmetry forbids.", "The gradient at Ir depends on how its open d shell is filled, which spin–orbit coupling, left out here, can change. In our tests on four salts of Fe with nearly degenerate d orbitals, the splittings were mostly 1.6 to 3 times too large.", "The remaining notes are on the crystal's structure and ground state.", "The magnetic orders were compared without spin–orbit coupling, which is strong on Ir, and can change which is lowest.", "r²SCAN can choose the wrong magnetic order, or give one to a crystal that really has none."], "caution": "The crystal's structure or ground state is in some doubt; see the notes after the results.", "structure": {"cell": {"a": 11.812, "b": 6.023, "c": 6.063, "beta": 117.33}, "sites": [["Na", "2a", 0, 0, 0], ["Na", "4f", 0.25, 0.25, 0.5], ["Pd", "2d", 0, 0.5, 0.5], ["Pd", "4e", 0.25, 0.25, 0], ["Ir", "2c", 0, 0, 0.5], ["O", "4i", 0.1846, 0, 0.7449], ["O", "4i", 0.3065, 0, 0.2527], ["O", "8j", 0.0334, 0.2445, 0.3262]], "relaxed_in": "r²SCAN", "starting_structure": "a calculated one from the Alexandria database"}, "values": {"sites": {"Ir": {"isomer_shift_mm_per_s": 0.06, "quadrupole_splitting_mm_per_s": 6.64, "Vzz_1e21_V_per_m2": 42.5, "asymmetry": 0.28, "Vzz_axis": "towards a neighbouring O", "contact_hyperfine_field_T": null}}}, "ground_state": {"method": "r²SCAN", "program": "dft", "energy_above_hull_meV_per_atom": 64, "magnetic_order": "antiferromagnetic"}, "notes_on_the_results": {"notes": ["The parameters are for atoms at rest. Velocities are for the γ ray of 73 keV. The splitting has the sign of eQVzz, for the ground level's tabulated quadrupole moment Q of +751 mb (Stone, IAEA, INDC(NDS)-0833, 2021).", "At Ir the calculation gives a contact hyperfine field of size 55.7 T.", "By Löwdin's projections in the DFT code, Ir's d orbitals hold 6.83 electrons, and dxy + dx²−y² − (dxz + dyz)/2 − dz² is +0.34, with z along the axis of Vzz. These counts move charge from anions to cations, so they compare only between sites with like neighbours, and to about 0.03 electron. A positive imbalance makes Vzz more positive, but uneven p orbitals, which aren't counted, often outweigh it.", "The isomer shift is against Ir metal, from the density at the nucleus by a straight line that is fitted to the measured shifts of 7 sites. So few sites make the known error itself unsure, and five of them are complex ions, which we calculated in salts of our own choice.", "The remaining notes are on the crystal's structure and ground state.", "Without a U, the gap in r²SCAN of a compound with moments on an open d shell can be several times too narrow.", "We don't give the band gap with spin–orbit coupling, which is in doubt."]}, "run_times": {"this_property": ["r²SCAN single point with electric field gradients (30 atoms, 224 k-points, spin-polarised): 4.0 min on 16 vCPUs (Intel Xeon).", "r²SCAN single point (30 atoms, 224 k-points, spin-polarised): 1.9 min on 16 vCPUs (Intel Xeon).", "Together these used 95 vCPU-minutes."]}}